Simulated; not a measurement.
{"formula": "NaSnF5", "space_group": "C2/c", "property": "band gap", "method": {"name": "HSE06, without phonons or spin–orbit coupling, but for the values that name the coupling", "program": "dft"}, "notes": ["The change that spin–orbit coupling makes to the gap is from HSE06 made self-consistent with it."], "structure": {"cell": {"a": 9.179, "b": 6.64, "c": 7.994, "beta": 116.06}, "sites": [["Na", "4e", 0, 0.4789, 0.25], ["Sn", "4a", 0, 0, 0], ["F", "4e", 0, 0.0719, 0.25], ["F", "8f", 0.0214, 0.288, 0.9718], ["F", "8f", 0.2328, 0.0308, 0.6229]], "relaxed_in": "r²SCAN", "starting_structure": "a calculated one from the Alexandria database"}, "values": {"band_gap_eV": 6.96, "gap_type": "direct", "valence_top_at": "Γ", "conduction_bottom_at": "Γ", "least_direct_gap_eV": 6.96, "band_gap_with_spin_orbit_eV": 6.97, "least_direct_gap_with_spin_orbit_eV": 6.97}, "ground_state": {"method": "r²SCAN", "program": "dft", "energy_above_hull_meV_per_atom": 0, "band_gap_eV": 5.51, "band_gap_with_spin_orbit_eV": 5.51, "magnetic_order": "none"}, "notes_on_the_results": {"on_the_method": {"known_error": "In our tests on 19 halides to which it gave over 6 eV, HSE06 was 2 eV narrower than the measured gap on average."}}, "run_times": {"this_property": ["HSE06 single point with band energies (14 atoms, 30 k-points, bands at 4 k-points): 11 s on 16 vCPUs (AMD EPYC).", "HSE06 single point (14 atoms, 18 k-points): 16 s on 16 vCPUs (Intel Xeon).", "HSE06+SOC single point (14 atoms, 18 k-points): 29 s on 16 vCPUs (AMD EPYC).", "Together these used 15 vCPU-minutes."]}}